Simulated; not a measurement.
{"formula": "Sr3BCNCl2", "space_group": "Pnma", "property": "electronic permittivity and Born charges", "method": {"name": "HSE06 perturbation theory, with the ions held, on the structure from r²SCAN", "program": "dft", "known_error": "In our tests of HSE06 on 19 crystals without moments, the electronic permittivity was typically 2% from the measured one, and at worst 35% too low."}, "notes": ["The indices and the reflectance, at normal incidence, hold well below the gap and above the vibrations, and the polarisability is by Clausius and Mossotti's relation. A single permittivity is a mean over directions, and the single index and the reflectance follow from the mean electronic permittivity. The principal indices are listed lowest first, and the birefringence is their spread.", "Tensors have x along a and y in the plane of a and b, and a Born tensor is that of the atom at its site's listed position, with a row for each direction of the field. An element's sites are numbered in the structure's order.", "The structure's stability wasn't tested in HSE06.", "The remaining notes are on the crystal's structure and ground state.", "The gap in r²SCAN is typically 20 to 30% too narrow, by our tests."], "structure": {"cell": {"a": 14.617, "b": 4.073, "c": 11.674}, "sites": [["Sr", "4c", 0.1111, 0.25, 0.1325], ["Sr", "4c", 0.3241, 0.25, 0.3016], ["Sr", "4c", 0.3573, 0.25, 0.9381], ["B", "4c", 0.2557, 0.25, 0.6089], ["C", "4c", 0.2849, 0.25, 0.7265], ["N", "4c", 0.2426, 0.25, 0.4935], ["Cl", "4c", -0.0028, 0.25, 0.3603], ["Cl", "4c", 0.0435, 0.25, 0.8915]], "relaxed_in": "r²SCAN", "starting_structure": "a calculated one from the Materials Project"}, "values": {"electronic_permittivity": 3.77, "refractive_index": 1.94, "principal_refractive_indices": [1.861, 1.909, 2.051], "birefringence": 0.19, "reflectance_below_the_gap": 0.102, "electronic_polarisability_Å3_per_formula_unit": 19.9, "electronic_permittivity_tensor": [[3.46, 0, 0], [0, 3.64, 0], [0, 0, 4.21]], "born_charges_e": [{"site": "Sr1", "mean": 2.2, "tensor": [[2.3, 0, 0.18], [0, 2.52, 0], [0.22, 0, 1.77]]}, {"site": "Sr2", "mean": 2.33, "tensor": [[2.14, 0, 0.17], [0, 2.35, 0], [0.02, 0, 2.51]]}, {"site": "Sr3", "mean": 2.54, "tensor": [[2.33, 0, 0.07], [0, 2.39, 0], [-0.12, 0, 2.9]]}, {"site": "B", "mean": 0.65, "tensor": [[-0.51, 0, 0.67], [0, -0.82, 0], [0.77, 0, 3.3]]}, {"site": "C", "mean": -2.55, "tensor": [[-1.77, 0, -0.07], [0, -2.39, 0], [-0.27, 0, -3.49]]}, {"site": "N", "mean": -2.5, "tensor": [[-1.34, 0, -0.53], [0, -1.64, 0], [-0.34, 0, -4.5]]}, {"site": "Cl1", "mean": -1.35, "tensor": [[-1.64, 0, 0.08], [0, -1.01, 0], [0.03, 0, -1.39]]}, {"site": "Cl2", "mean": -1.33, "tensor": [[-1.5, 0, -0.05], [0, -1.39, 0], [-0.01, 0, -1.1]]}]}, "ground_state": {"method": "r²SCAN", "program": "dft", "energy_above_hull_meV_per_atom": 0, "magnetic_order": "none"}, "run_times": {"this_property": ["HSE06 single point (32 atoms, 8 k-points): 24 s on 16 vCPUs (Intel Xeon).", "HSE06 DFPT permittivity and Born charges with their ground state (32 atoms, 8 k-points): 14 min on 32 vCPUs (Intel Xeon).", "Together these used 7.5 vCPU-hours."]}}